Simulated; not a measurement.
{"formula": "VRh4Pt", "space_group": "Cmmm", "property": "relaxed structure and formation energy", "method": {"name": "r²SCAN", "program": "dft", "known_error": "On alloys and other crystals with few anions or none in our tests, it missed measured formation enthalpies by 0.05 eV per atom and volumes by 1.5% on average. Its competing phases and elements may have used any of our builds. Put on one zero, their energies agreed within 0.13 meV per atom in nine of ten, but about one magnetic run in fifty ended in another state."}, "notes": ["A learned potential took the relaxation's first steps, and DFT finished it. No distortion of lower symmetry was looked for, except any that an order of spins or orbitals brings, so the crystal may be unstable against one.", "The values with spin–orbit coupling rest on a further run, with no atom moved. All the others leave it out.", "The hull is built from a list of measured and predicted phases of these elements, in the same method. Most of those were relaxed by a learned potential and then loosely by DFT, which in a few left the potential's cell as it was.", "In our tests the cohesive energies of 22 transition metals missed by 0.4 eV per atom on average, and a compound carries its elements' errors in proportion.", "The states at the Fermi level are averaged over about 0.1 eV.", "A label such as Rh1 counts that element's sites, in the structure's order.", "The formation energy is relative to bcc V, fcc Rh and fcc Pt.", "Our list of phases has no other structure of this formula, so none was compared."], "values": {"formation_energy_eV_per_atom": -0.326, "energy_above_hull_meV_per_atom": 5, "cohesive_energy_eV_per_atom": 5.68, "band_gap_eV": 0.0, "states_at_fermi_level_per_eV_per_atom": 0.7, "unenhanced_sommerfeld_coefficient_mJ_per_K2_per_mol_of_atoms": 1.64, "density_g_per_cm3": 13.19, "volume_Å3_per_atom": 13.8, "magnetic_order": "none", "formation_energy_with_spin_orbit_eV_per_atom": -0.325, "band_gap_with_spin_orbit_eV": 0.0, "states_at_fermi_level_with_spin_orbit_per_eV_per_atom": 0.71, "dimensions_of_bonding": 3, "is_polar": false, "nearest_neighbours_Å": {"V–Rh": 2.62, "Rh–Pt": 2.64, "Rh–Rh": 2.67}, "neighbours": {"V": "8 Rh (4 at 2.62 and 4 at 2.70 Å) and 4 Pt at 2.70 Å [cuboctahedron]", "Rh1": "2 V at 2.62 Å, 2 Pt at 2.64 Å and 8 Rh (4 at 2.70, 2 at 2.75 and 2 at 2.79 Å) [cuboctahedron]", "Rh2": "8 Rh (2 at 2.67, 4 at 2.70 and 2 at 2.75 Å), 2 Pt at 2.68 Å and 2 V at 2.70 Å [cuboctahedron]", "Pt": "8 Rh (4 at 2.64 and 4 at 2.68 Å) and 4 V at 2.70 Å [cuboctahedron]"}, "shortest_distances_of_other_pairs_Å": {"V–V": 3.8, "Pt–Pt": 3.8}, "lowest_mixture_of_other_formulas": [{"formula": "VRh5", "space_group": "Cmmm", "share_of_atoms": 0.375, "formation_energy_eV_per_atom": -0.291, "structure_is_from": "OQMD"}, {"formula": "VRh4Pt4", "space_group": "I4/mmm", "share_of_atoms": 0.375, "formation_energy_eV_per_atom": -0.308, "structure_is_from": "our own calculations"}, {"formula": "VRh3", "space_group": "P6_3/mmc", "share_of_atoms": 0.25, "formation_energy_eV_per_atom": -0.424, "structure_is_from": "the Materials Project"}], "energy_above_that_mixture_meV_per_atom": 5}, "structure": {"cell": {"a": 3.799, "b": 11.324, "c": 3.848}, "sites": [["V", "2a", 0, 0, 0], ["Rh", "4i", 0, 0.3403, 0], ["Rh", "4j", 0, 0.167, 0.5], ["Pt", "2c", 0.5, 0, 0.5]], "relaxed_in": "r²SCAN", "before_relaxation": {"source": "a calculated one from the Alexandria database", "space_group": "Cmmm", "cell": {"a": 3.838, "b": 11.43, "c": 3.883}, "sites": [["V", "2a", 0, 0, 0], ["Rh", "4i", 0, 0.34, 0], ["Rh", "4j", 0, 0.1667, 0.5], ["Pt", "2c", 0.5, 0, 0.5]]}}, "notes_on_the_results": {"notes": ["The VRh₃ in the mixture lies 9 meV per atom below a measured form, which is in space group Pm-3m (COD 1523066).", "No lower state came from starting with parallel or opposed spins."]}, "run_times": {"relaxation_and_ground_state": ["The learned potential PET-OMat, first guess at the structure, which DFT may not use (6 atoms): 11 s on 4 vCPUs (AMD EPYC).", "r²SCAN single point, 11 runs: from 8 s (6 atoms, 400 k-points, light settings) to 33 s (12 atoms, 200 k-points, spin-polarised, light settings) on 4 vCPUs (AMD EPYC), summing to 3.1 min.", "r²SCAN relaxation (6 atoms, 480 k-points, 6 steps): 14 s on 4 vCPUs (AMD EPYC).", "r²SCAN single point with band energies (6 atoms, 540 k-points, bands at 375 k-points): 20 s on 4 vCPUs (AMD EPYC).", "r²SCAN single point with density of states (6 atoms, 288 k-points, 2,304-point k-mesh for the density of states): 17 s on 4 vCPUs (AMD EPYC).", "r²SCAN+SOC single point with density of states (6 atoms, 288 k-points, 2,304-point k-mesh for the density of states): 28 s on 16 vCPUs (AMD EPYC).", "Together these used 24 vCPU-minutes."]}}